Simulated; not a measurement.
{"formula": "CsAgAl2Cl8", "space_group": "P-3", "property": "relaxed structure and formation energy", "method": {"name": "r²SCAN+rVV10", "program": "dft"}, "notes": ["A learned potential took the relaxation's first steps, and DFT finished it. No distortion of lower symmetry was looked for, except any that an order of spins or orbitals brings, so the crystal may be unstable against one.", "The hull is built from a list of measured and predicted phases of these elements, in the same method. Most of those were relaxed by a learned potential and then loosely by DFT, which in a few left the potential's cell as it was.", "In our tests the cohesive energies of 22 transition metals missed by 0.4 eV per atom on average, and a compound carries its elements' errors in proportion.", "A label such as Cl1 counts that element's sites, in the structure's order.", "The formation energy is relative to bcc Cs, fcc Ag, fcc Al and Cl₂ molecules.", "Our list of phases has no other structure of this formula, so none was compared.", "r²SCAN+rVV10 puts Cu's and Ag's filled d levels too high, so such a compound's gap is typically 1 to 2 eV too narrow, and can close."], "values": {"formation_energy_eV_per_atom": -1.808, "energy_above_hull_meV_per_atom": 0, "cohesive_energy_eV_per_atom": 3.64, "band_gap_eV": 4.35, "gap_is_direct": false, "least_direct_gap_eV": 4.45, "density_g_per_cm3": 2.97, "volume_Å3_per_atom": 26.95, "magnetic_order": "none", "dimensions_of_bonding": 3, "is_polar": false, "nearest_neighbours_Å": {"Al–Cl": 2.15, "Ag–Cl": 2.74, "Cs–Cl": 3.68}, "neighbours": {"Cs": "12 Cl (6 at 3.68 and 6 at 3.71 Å) [CsCl₁₂ cuboctahedron]", "Ag": "6 Cl at 2.74 Å [AgCl₆ octahedron]", "Al": "4 Cl at 2.15 Å [AlCl₄ tetrahedron]", "Cl1": "1 Al at 2.15 Å and 3 Cs at 3.68 Å", "Cl2": "1 Al at 2.15 Å, 1 Ag at 2.74 Å (Al–Cl–Ag 124°) and 1 Cs at 3.71 Å"}, "lowest_mixture_of_other_formulas": [{"formula": "AgAlCl4", "space_group": "P2_1/c", "share_of_atoms": 0.5, "formation_energy_eV_per_atom": -1.464, "structure_is_from": "our own calculations"}, {"formula": "CsAlCl4", "space_group": "Pnma", "share_of_atoms": 0.5, "formation_energy_eV_per_atom": -2.144, "structure_is_from": "the Materials Project"}], "energy_above_that_mixture_meV_per_atom": -4}, "structure": {"cell": {"a": 6.364, "c": 9.22}, "sites": [["Cs", "1a", 0, 0, 0], ["Ag", "1b", 0, 0, 0.5], ["Al", "2d", "1/3", "2/3", 0.2525], ["Cl", "2d", "1/3", "2/3", 0.0197], ["Cl", "6g", 0.0074, 0.3492, 0.3234]], "relaxed_in": "r²SCAN+rVV10", "before_relaxation": {"source": "a calculated one from the Alexandria database", "space_group": "P-3", "cell": {"a": 6.611, "c": 9.865}, "sites": [["Cs", "1a", 0, 0, 0], ["Ag", "1b", 0, 0, 0.5], ["Al", "2d", "1/3", "2/3", 0.2594], ["Cl", "2d", "1/3", "2/3", 0.0402], ["Cl", "6g", 0.0274, 0.3489, 0.3257]]}}, "notes_on_the_results": {"notes": ["Through its 6 Cl, Ag shares corners with 6 Al. Through its 4 Cl, Al shares corners with 3 Ag. That count leaves out Cs.", "No moments survive from a start with parallel spins.", "The band gap is indirect, from M to Γ. The least direct gap lies at Γ."], "on_the_method": {"known_error": "On compounds with a large volume per atom in our tests, it missed measured formation enthalpies by 0.06 eV per atom and volumes by 1.7% on average. Its competing phases and elements may have used any of our builds. Put on one zero, their energies agreed within 0.13 meV per atom in nine of ten, but about one magnetic run in fifty ended in another state."}}, "run_times": {"relaxation_and_ground_state": ["The learned potential PET-MAD, first guess at the structure, which DFT may not use (12 atoms): 12 s on 4 vCPUs (AMD EPYC).", "r²SCAN+rVV10 single point (12 atoms, 24 k-points, spin-polarised): 15 s on 4 vCPUs (Intel Xeon).", "r²SCAN+rVV10 single point (12 atoms, 150 k-points): 6 s on 16 vCPUs (Intel Xeon).", "r²SCAN+rVV10 relaxation (12 atoms, 24 k-points, 6 steps): 23 s on 4 vCPUs (Intel Xeon).", "r²SCAN+rVV10 single point with band energies (12 atoms, 24 k-points, bands at 39 k-points): 8 s on 16 vCPUs (Intel Xeon).", "r²SCAN+rVV10 single point with band energies (12 atoms, 24 k-points, bands at 10 k-points): 11 s on 4 vCPUs (Intel Xeon).", "Together these used 7.8 vCPU-minutes."]}}